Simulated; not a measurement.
{"formula": "Np6PuO12", "space_group": "P-1", "property": "Bader charges", "method": {"name": "r²SCAN+U (U = 1 eV on Np and 1 eV on Pu), with Bader's analysis of the density", "program": "our DFT code", "known_error": "In our tests on over 100 crystals, our DFT code's and VASP's mean charges of an element differed by 0.01 e in the median, and by about 0.3 e at most, in perchlorates, where our DFT code's match a calculation with all the electrons."}, "notes": ["Sites are numbered by element in the order of the structure's list, and are given only where an element's atoms differ by 0.05 e or more.", "A Bader charge is not an oxidation state: in a salt it's usually smaller, and in an alloy it also counts how the atoms share the space.", "Our own script averages the atoms' charges, and gives any maximum of the density on a bond between two like atoms of a non-metal or metalloid to those atoms.", "Electrons between the atoms, as in an electride, count as an atom's unless the density has a maximum there.", "The values leave out spin–orbit coupling.", "The remaining notes are on the crystal's structure and ground state.", "The ground state's moments on neptunium and plutonium are the spins alone, without the orbital moments that spin–orbit coupling brings. The real moments on neptunium and plutonium, and their order, may be quite different, or they may vanish.", "r²SCAN+U can choose the wrong magnetic order, or give one to a crystal that really has none.", "With a U, an order of the f orbitals can distort a crystal far more than it really does."], "caution": "The crystal's structure or ground state is in some doubt; see the notes after the results.", "structure": {"cell": {"a": 6.732, "b": 6.779, "c": 6.8, "alpha": 100.06, "beta": 100.55, "gamma": 99.3}, "sites": [["Np", "2i", 0.1391, 0.3047, 0.6005], ["Np", "2i", 0.2979, 0.6024, 0.1366], ["Np", "2i", 0.398, 0.8617, 0.7008], ["Pu", "1a", 0, 0, 0], ["O", "2i", 0.0643, 0.321, 0.917], ["O", "2i", 0.0699, 0.9264, 0.6689], ["O", "2i", 0.1692, 0.5685, 0.428], ["O", "2i", 0.3257, 0.9204, 0.0629], ["O", "2i", 0.4025, 0.553, 0.8162], ["O", "2i", 0.4277, 0.1796, 0.5765]], "relaxed_in": "r²SCAN+U (U = 1 eV on Np and 1 eV on Pu)", "starting_structure": "a calculated one from the Alexandria database"}, "values": {"mean_charges_e": {"Np": 2.33, "Pu": 2.1, "O": -1.34}, "charges_of_unlike_sites_e": {"Np1": 2.48, "Np2": 2.27, "Np3": 2.24}, "mean_basin_volumes_Å3": {"Np": 18.0, "Pu": 19.1, "O": 13.9}}, "ground_state": {"method": "r²SCAN+U", "program": "our DFT code", "energy_above_hull_meV_per_atom": 14, "magnetic_order": "ferromagnetic", "kind_of_order_is_decided_in_this_method": false}, "notes_on_the_results": {"notes": ["The remaining notes are on the crystal's structure and ground state.", "The crystal's relaxation began in space group R-3 with 19 atoms in the primitive cell, and didn't keep that symmetry.", "The magnetic order is undecided, since the lowest states are too close to rank with confidence.", "The ground state's Fermi level lies about 0.1 eV below a gap of about 0.5 eV, with 1 hole between them for every 19 atoms.", "The crystal comes out as a metal with its U, which suits insulators: a U favours moments, and an order of charges or orbitals that would open a gap can be missed."]}, "run_times": {"this_property": ["Our DFT code, r²SCAN+U single point with Bader charges (19 atoms, 360 k-points, spin-polarised): 8.8 min on 16 vCPUs (Intel Xeon)."]}}